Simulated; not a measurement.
{"formula": "BiGaIr2S6", "space_group": "P2_1/m", "property": "point defect", "of": {"defect": "Mg on Ga's site"}, "method": {"name": "r²SCAN supercell at one k-point, searched from several starting structures in PBEsol, corrected for its size, and set against HSE06's band edges", "program": "VASP 6.6.1, with our DFT code for the band edges and the permittivity, and pydefect 0.10.1 for the correction", "known_error": "Twenty-four acceptors' levels were 0.26 eV from measured ones on average, and mostly too deep; formation energies were 0.5 eV off for Schottky and Frenkel pairs, nearly all in halides, and a like calculation of neutral oxygen vacancies was 0.8 eV off."}, "notes": ["Charges from +1 to −1 were calculated, in a supercell of 60 atoms whose images lie 10.6 Å apart. There, at one mean-value k-point, away from Γ, VASP relaxed nine defect structures with PBEsol, and then, with r²SCAN, the best at each charge that the defect held. A relaxation stops, often at its first step in the second functional, once it is predicted to gain under 4 meV more in the first or 8 meV in the second, and that gain is counted. One that runs out of steps may have up to 50 meV left. The size correction (after Kumagai and Oba) uses a static permittivity of 13 to 26 by axis.", "This method can miss carriers that trap themselves on low-spin Co in its oxides, so it may miss one on Ir here, and a shallow level may in truth be deep.", "Only the nearest neighbours are listed, so longer bonds may be left out."], "caution": "Some of these results are doubtful; see the notes after them.", "values": {"host_band_gap_eV": 1.65, "stable_charges": [0, -1], "transition_levels": [{"charges": "0/-1", "above_valence_band_eV": 0.04, "below_conduction_band_eV": 1.61, "kind": "shallow acceptor"}], "formation_energy_with_fermi_level_at_valence_band_top_eV": {"0": 1.41, "-1": 1.45}, "formation_energy_with_fermi_level_in_mid_gap_eV": 0.63, "growth_for_these_energies": {"favours_the_defect": "most", "chemical_potentials_from_elements_at_0_K_eV": {"Mg": -2.75, "Ga": -1.21}, "in_equilibrium_with": ["the phases into which the crystal would decompose, in its place", "solid BiGa₂S₄ from the Materials Project", "solid Bi₂MgS₄ from OQMD", "solid MgGa₂S₄ from the Materials Project"]}}, "structure": {"cell": {"a": 10.56, "b": 3.683, "c": 11.565, "beta": 116.24}, "sites": [["Bi", "2e", 0.0995, 0.25, 0.372], ["Ga", "2e", 0.6623, 0.25, 0.9211], ["Ir", "2e", 0.2516, 0.25, 0.7526], ["Ir", "2e", 0.4572, 0.25, 0.3532], ["S", "2e", 0.0499, 0.25, 0.7963], ["S", "2e", 0.2537, 0.25, 0.1446], ["S", "2e", 0.4587, 0.25, 0.7228], ["S", "2e", 0.6322, 0.25, 0.5699], ["S", "2e", 0.6399, 0.25, 0.107], ["S", "2e", 0.8554, 0.25, 0.3917]], "relaxed_in": "r²SCAN", "starting_structure": "a calculated one from the Open Quantum Materials Database"}, "ground_state": {"method": "r²SCAN", "program": "our DFT code", "energy_above_hull_meV_per_atom": 28, "magnetic_order": "none"}, "notes_on_the_results": {"notes": ["Aligned by the mean electrostatic potential, HSE06's valence-band top lies 0.45 eV below r²SCAN's, and its conduction-band bottom 0.24 eV above r²SCAN's, whose gap is 0.96 eV with the supercell's settings. These values leave out spin–orbit coupling, which narrows the ground state's gap by 0.07 eV. Unless it is said below, a deep level stays put while those edges move, so its depth changes by that edge's shift.", "The level (0/−1) is shallow: no deeper state of its hole was found by a search that began in PBEsol, and a hydrogen-like model with a calculated band mass of 0.84 free-electron masses binds it by roughly 0.039 eV.", "At a charge of −1, it has 4 S at 2.39 to 2.46 Å, where Ga had 4 S at 2.26 to 2.35 Å.", "These energies put the crystal 28 meV per atom above its competing phases of other formulas, which is within the functional's error, so it is taken as level with them, which narrows the chemical potentials' range or fixes them.", "With the Fermi level at the valence-band top, the formation energy is 1.88 eV at a charge of +1. By these runs that charge is never stable, and in a larger cell the defect may not keep it.", "With the Fermi level less than 0.20 eV below the conduction-band bottom its energy is below zero, so it would form until it had pushed the Fermi level back.", "The remaining notes are on the crystal's structure and ground state.", "Spin–orbit coupling narrows the gap in r²SCAN little, if at all. In our tests on such compounds of Pb, Bi or Po, that gap was typically 20 to 30% narrower than HSE06's, which may itself be too wide."]}, "run_times": {"this_property": ["Our DFT code, r²SCAN single point (20 atoms, 24 k-points): 22 s on 4 vCPUs (AMD EPYC).", "Our DFT code, r²SCAN single point (20 atoms, 100 k-points): 16 s on 16 vCPUs (AMD EPYC).", "Our DFT code, HSE06 single point with band energies (20 atoms, 48 k-points, bands at 4 k-points): 3.1 min on 32 vCPUs (AMD EPYC).", "Our DFT code, r²SCAN single point with band energies (20 atoms, 70 k-points, bands at 4 k-points): 10 s on 16 vCPUs (AMD EPYC).", "Our DFT code, r²SCAN DFPT Γ-point phonons, permittivity and Born charges with their ground state (20 atoms, 70 k-points, further k-points of its own for the field's response): 3.5 min on 16 vCPUs (AMD EPYC).", "pydefect, finite-size charge corrections, 10 runs: 2 to 3 s each on 4 vCPUs (AMD EPYC), summing to 25 s.", "Its runs, timed or not, include those on the perfect crystal, and any on an element, but not those behind its hull of competing phases."]}}